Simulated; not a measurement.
{"material": "amorphous B₅₁Zr₂₅Y₂₄ oxide", "family": "silicate glasses and oxynitrides", "design": {"base": "B", "second": "Zr", "second_percent": 25, "third": "Y", "third_percent": 24, "fourth": null, "fourth_percent": 0, "nitrogen": 0}, "nominal_atomic_percent": {"B": 19.43, "O": 61.9, "Y": 9.14, "Zr": 9.52}, "method": "One cell of this glass, which learned potentials quenched from the melt and DFT then relaxed. One cell's values scatter about the glass's. Springs kept the hot anions from pairing. So fast a quench leaves more disorder than a real glass has, and the composition may really crystallise or unmix. VASP then calculated the cells in r²SCAN+rVV10 at one k-point, without spin. A cell counts as relaxed if no force is over 0.15 eV/Å. A learned potential proposes how the ions follow a strain or a field, and directions in which it slides are pinned. That can leave one cell's modulus a fifth too high. The moduli are Voigt's averages, an upper bound. Neighbours are counted within 1.32 times the cation's usual distance to its three nearest anions, and their means are over the cations. The mean bond length averages each kind of bond's median. The formation energy is from the elements' crystals and molecules, whose runs had their own cutoff and k-meshes, with no correction. The electrons' responses are plain r²SCAN's. The spectrum is of independent electrons on a finer mesh, with the empty bands raised by HSE06's shift. Tauc's line is fitted where α is 30,000 to 200,000 per cm, and no gap is given where it ends well below the cells' lowest transitions. The index is at 633 nm, from ε∞ in a finite field, with that spectrum's dispersion.", "check_against_measurements": {"summary": "Against measurements on dense films and bulk glasses of oxides and oxynitrides, this method's mean error, and its root-mean-square error in a change, were: density 1% low and 5% (45 cases); Young's modulus 18% low and 21% (29 cases); index 1% high and 3% (34 cases); dielectric constant κ 3% low and 37% (76 cases); Tauc gap 13% low and 23% (31 cases, and 1 with no value). Over amorphous materials of all sorts, they were 1% high and 2% for 50 bond lengths, and 1% high and 13% for 53 coordination numbers. No formation energy or thermal conductivity was compared.", "properties": {"density": {"bar": "met", "least_change_taken_as_resolved": "12%"}, "Young's modulus": {"bar": "missed, with an error in a change of 21% (23% among films), against a bar of 11% and 64% for predicting no change", "least_change_taken_as_resolved": "26%"}, "refractive index": {"bar": "missed, with an error in a change of 4.1% among films, against a bar of 3.5% and 19% for predicting no change", "least_change_taken_as_resolved": "7%"}, "dielectric constant κ": {"bar": "missed, with an error in a change of 37% (45% among films), against a bar of 15% and 90% for predicting no change", "least_change_taken_as_resolved": "57%"}, "Tauc gap": {"bar": "missed, with an error in a change of 23%, against a bar of 9% and 39% for predicting no change", "least_change_taken_as_resolved": "26%"}, "mean bond length": {"bar": "missed, with an error in a change of 2.7% among films, against a bar of 2% and 22% for predicting no change", "least_change_taken_as_resolved": "4%"}, "mean coordination number": {"bar": "missed, with an error in a change of 13% (15% among films), against a bar of 10% and 69% for predicting no change", "least_change_taken_as_resolved": "17%"}}}, "atoms_in_the_cell": {"B": 19, "O": 62, "Y": 9, "Zr": 10}, "density_g_per_cm3": 4.114, "mean_coordination": 5.158, "mean_bond_length_angstrom": 1.991, "formation_energy_ev_per_atom": -3.19, "static_dielectric_constant": 12.281, "refractive_index": 1.868, "tauc_gap_ev": 5.672, "electronic_dielectric_constant": 3.409, "hse06_gap_between_levels_at_gamma_ev": 5.516, "failures": ["It gave no elastic constants. They came out unstable, which this method's noise can cause."], "structure_from_the_learned_potential": {"cubic_cell_side_angstrom": 10.656, "positions_angstrom": {"B": [[7.484, 0.169, 3.246], [6.388, 4.066, 1.861], [1.573, 0.386, 5.788], [4.154, 1.64, 5.704], [7.878, 9.043, 5.109], [9.672, 8.245, 6.354], [5.781, 7.245, 3.04], [1.523, 8.731, 6.44], [3.479, 6.921, 6.517], [0.527, 0.158, 3.534], [0.104, 10.164, 1.149], [3.438, 10.002, 0.513], [10.17, 4.25, 0.078], [0.971, 8.177, 10.074], [4.217, 10.218, 2.615], [7.898, 7.88, 10.124], [8.76, 3.889, 4.906], [0.032, 2.123, 4.859], [0.073, 6.959, 2.511]], "O": [[0.494, 7.82, 6.204], [10.416, 1.379, 3.694], [10.031, 3.018, 10.145], [10.211, 3.419, 5.025], [4.871, 7.323, 6.261], [8.024, 3.071, 5.869], [8.454, 6.66, 10.029], [8.642, 5.322, 5.108], [6.912, 6.971, 3.781], [3.19, 0.778, 5.999], [2.119, 7.492, 10.221], [5.466, 9.954, 7.947], [5.468, 3.742, 2.85], [3.149, 9.634, 1.86], [4.283, 9.127, 10.546], [4.636, 6.011, 10.179], [5.519, 1.379, 6.126], [0.08, 7.973, 9.069], [2.08, 4.29, 3.919], [2.903, 5.082, 1.258], [1.338, 7.048, 2.08], [0.629, 9.382, 0.114], [10.146, 0.627, 0.685], [9.464, 9.352, 7.223], [7.276, 1.506, 3.383], [1.016, 2.703, 1.59], [1.418, 10.503, 4.455], [3.274, 6.462, 7.843], [5.826, 4.762, 5.32], [6.459, 6.184, 7.983], [7.378, 10.066, 4.345], [6.744, 3.1, 0.943], [9.144, 8.576, 5.03], [4.372, 10.006, 3.881], [5.702, 8.18, 2.073], [1.311, 10.045, 6.746], [9.03, 7.032, 6.936], [9.523, 7.381, 2.098], [10.576, 5.841, 3.444], [2.825, 8.311, 6.375], [6.538, 7.931, 10.246], [9.63, 4.438, 1.344], [5.72, 2.857, 9.002], [0.721, 1.612, 5.903], [6.17, 0.589, 10.175], [2.961, 5.961, 5.565], [0.352, 4.737, 7.499], [8.421, 9.161, 10.21], [0.358, 5.21, 10.236], [7.864, 10.42, 2.008], [0.388, 1.084, 8.768], [6.97, 8.549, 5.995], [2.95, 0.515, 0.008], [8.368, 0.997, 8.33], [2.759, 3.074, 9.878], [4.61, 6.515, 3.251], [5.078, 0.315, 1.81], [0.364, 9.981, 2.474], [4.175, 2.743, 4.887], [8.262, 3.715, 3.523], [6.927, 5.301, 1.629], [8.536, 4.46, 8.548]], "Y": [[6.685, 4.923, 9.75], [2.646, 5.282, 9.543], [4.733, 2.099, 0.203], [0.762, 5.476, 5.51], [8.902, 2.215, 1.744], [4.943, 7.726, 8.706], [9.717, 2.763, 7.784], [4.818, 9.548, 5.88], [3.541, 7.26, 1.32]], "Zr": [[8.451, 5.852, 2.954], [4.021, 4.828, 4.246], [1.296, 1.851, 10.409], [9.826, 10.091, 8.935], [6.935, 6.443, 6.123], [9.771, 6.048, 8.538], [6.384, 2.832, 4.676], [1.257, 4.613, 2.14], [6.436, 9.679, 0.719], [6.382, 1.059, 8.216]]}}, "structure_relaxed_by_dft": {"cubic_cell_side_angstrom": 10.55, "positions_angstrom": {"B": [[7.439, 0.054, 3.183], [6.407, 3.964, 1.76], [1.736, 0.601, 5.796], [4.099, 1.668, 5.578], [7.896, 8.78, 4.989], [9.746, 8.14, 6.226], [5.733, 7.218, 2.996], [1.662, 8.774, 6.285], [3.484, 6.872, 6.174], [0.594, 0.348, 3.583], [0.278, 9.882, 1.196], [3.276, 9.891, 0.646], [10.018, 4.14, 0.18], [1.044, 8.045, 10.072], [4.158, 10.338, 2.687], [7.654, 7.855, 9.942], [8.601, 3.867, 4.926], [0.048, 2.237, 4.953], [0.134, 6.774, 2.465]], "O": [[0.673, 7.835, 6.049], [10.269, 1.474, 3.83], [9.813, 2.916, 10.128], [10.02, 3.481, 5.194], [4.884, 7.196, 5.965], [7.834, 3.06, 5.877], [8.304, 6.68, 9.913], [8.452, 5.298, 5.061], [6.874, 6.935, 3.722], [3.109, 0.991, 6.156], [2.082, 7.183, 9.921], [5.357, 9.818, 7.798], [5.457, 3.561, 2.673], [3.15, 9.602, 2.029], [4.04, 8.998, 10.488], [4.396, 5.838, 10.075], [5.447, 1.416, 6.042], [0.032, 8.12, 9.155], [1.837, 4.041, 4.092], [3.122, 4.681, 1.892], [1.409, 6.678, 2.041], [1.057, 8.892, 0.629], [10.208, 0.241, 0.379], [9.44, 9.258, 7.054], [7.315, 1.374, 3.438], [0.831, 2.513, 1.612], [1.627, 0.16, 4.394], [3.244, 6.295, 7.472], [5.679, 4.69, 5.105], [6.273, 6.198, 7.916], [7.242, 9.726, 4.216], [6.844, 3.03, 0.844], [9.185, 8.384, 4.878], [4.345, 10.384, 3.982], [5.634, 8.254, 2.127], [1.359, 10.046, 6.627], [9.254, 6.883, 6.845], [9.514, 7.257, 2.007], [10.453, 5.751, 3.478], [2.97, 8.35, 6.224], [6.289, 7.818, 10.129], [9.481, 4.337, 1.44], [5.546, 2.926, 8.9], [0.804, 1.779, 5.967], [5.907, 0.619, 10.025], [2.886, 6.054, 5.157], [0.585, 4.768, 7.625], [8.111, 9.16, 9.95], [0.375, 5.064, 10.276], [7.791, 10.297, 1.897], [0.326, 1.158, 8.567], [7.078, 8.318, 5.984], [2.811, 0.525, 0.139], [8.179, 1.067, 8.169], [2.684, 3.05, 9.898], [4.607, 6.456, 3.128], [5.001, 0.459, 1.793], [0.284, 10.079, 2.544], [4.101, 2.657, 4.64], [8.183, 3.643, 3.515], [6.828, 5.26, 1.566], [8.49, 4.528, 8.467]], "Y": [[6.56, 4.952, 9.641], [2.496, 5.096, 9.095], [4.625, 2.192, 0.312], [0.765, 5.526, 5.551], [8.886, 2.083, 1.794], [4.65, 7.693, 8.575], [9.58, 2.811, 7.674], [5.063, 9.407, 5.698], [3.503, 7.05, 1.248]], "Zr": [[8.363, 5.775, 2.915], [3.85, 4.675, 3.91], [1.213, 1.778, 10.275], [9.584, 10.113, 8.739], [6.771, 6.255, 6.032], [9.761, 6.074, 8.582], [6.282, 2.776, 4.559], [1.208, 4.395, 2.272], [6.254, 9.621, 0.672], [6.175, 1.137, 8.116]]}}, "run_times": ["melt and quench on the learned potential PET-MAD-S 1.6 (with VASP's single points, to correct its pressure), 6 runs (97 to 100 atoms): 5,645 to 7,369 s each on 4 vCPUs (AMD EPYC).", "r²SCAN+rVV10 relaxation in VASP, 6 runs (97 to 100 atoms): 272 to 1,552 s each on 16 vCPUs (AMD EPYC).", "r²SCAN response to a field in VASP, 4 runs (97 to 100 atoms): 928 to 1,736 s each on 16 vCPUs (AMD EPYC, Intel Xeon).", "r²SCAN+rVV10 force constants in VASP, 4 runs (97 to 100 atoms): 486 to 904 s each on 16 vCPUs (AMD EPYC).", "r²SCAN+rVV10 elastic constants in VASP, 5 runs (97 to 100 atoms): 769 to 1,232 s each on 16 vCPUs (AMD EPYC).", "HSE06 levels in VASP, 4 runs (97 to 100 atoms): 147 to 348 s each on 16 vCPUs (AMD EPYC, Intel Xeon).", "r²SCAN optical spectrum in VASP, 4 runs (97 to 100 atoms): 496 to 1,008 s each on 16 vCPUs (AMD EPYC).", "r²SCAN+rVV10 elastic constants in VASP, with no result: 1,916 s on 16 vCPUs (AMD EPYC)."]}